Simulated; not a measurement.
{"formula": "YBO2Se", "space_group": "Cmc2_1", "property": "Bader charges", "method": {"name": "r²SCAN, with Bader's analysis of the density", "program": "our DFT code", "known_error": "In our tests on over 100 crystals, our DFT code's and VASP's mean charges of an element differed by 0.01 e in the median, and by about 0.3 e at most, in perchlorates, where our DFT code's match a calculation with all the electrons."}, "notes": ["Sites are numbered by element in the order of the structure's list, and are given only where an element's atoms differ by 0.05 e or more.", "A Bader charge is not an oxidation state: in a salt it's usually smaller, and in an alloy it also counts how the atoms share the space.", "Our own script averages the atoms' charges, and gives any maximum of the density on a bond between two like atoms of a non-metal or metalloid to those atoms.", "The remaining notes are on the crystal's structure and ground state.", "The gap in r²SCAN is typically 20 to 30% too narrow, by our tests."], "structure": {"cell": {"a": 5.636, "b": 16.49, "c": 4.18}, "sites": [["Y", "4a", 0, 0.1805, 0], ["B", "4a", 0, 0.0403, 0.4118], ["O", "4a", 0, 0.0315, 0.0808], ["O", "4a", 0, 0.116, 0.5155], ["Se", "4a", 0, 0.3101, 0.5077]], "relaxed_in": "r²SCAN", "starting_structure": "a calculated one from the Open Quantum Materials Database"}, "values": {"mean_charges_e": {"Y": 2.14, "B": 2.43, "O": -1.61, "Se": -1.34}, "charges_of_unlike_sites_e": {"O1": -1.65, "O2": -1.58}, "mean_basin_volumes_Å3": {"Y": 14.1, "B": 1.6, "O": 16.5, "Se": 39.4}}, "ground_state": {"method": "r²SCAN", "program": "our DFT code", "energy_above_hull_meV_per_atom": 0, "magnetic_order": "none"}, "notes_on_the_results": {"notes": ["The basins leave out 9% of the cell, where the density is under 0.001 electrons per bohr³."]}, "run_times": {"this_property": ["Our DFT code, r²SCAN single point with Bader charges (10 atoms, 224 k-points): 14 s on 4 vCPUs (AMD EPYC)."]}}